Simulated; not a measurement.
{"formula": "Na4P4O12·4H2O", "space_group": "P-1", "property": "band gap", "method": {"name": "HSE06, without phonons or spin–orbit coupling, but for the values that name the coupling", "program": "dft"}, "notes": ["Coordinates of k are in the reciprocal axes of the conventional cell.", "The remaining notes are on the crystal's structure and ground state.", "A real form can lie above another if it is made at high pressure or temperature. DFT can also misrank two forms, as r²SCAN puts rutile above anatase, and hcp Co above bcc."], "structure": {"cell": {"a": 6.319, "b": 6.64, "c": 9.478, "alpha": 93.38, "beta": 103.51, "gamma": 107.63}, "sites": [["Na", "2i", 0.0709, 0.1696, 0.3683], ["Na", "2i", 0.2592, 0.4435, 0.0938], ["H", "2i", 0.1706, 0.8711, 0.0682], ["H", "2i", 0.2084, 0.7854, 0.926], ["H", "2i", 0.2108, 0.3402, 0.7724], ["H", "2i", 0.3295, 0.1932, 0.8469], ["P", "2i", 0.2475, 0.7266, 0.4103], ["P", "2i", 0.489, 0.9019, 0.7142], ["O", "2i", 0.0716, 0.8316, 0.4179], ["O", "2i", 0.1447, 0.7379, 0.0076], ["O", "2i", 0.1773, 0.5122, 0.3257], ["O", "2i", 0.3006, 0.9055, 0.7831], ["O", "2i", 0.2957, 0.1263, 0.1985], ["O", "2i", 0.3269, 0.3392, 0.8594], ["O", "2i", 0.3904, 0.7186, 0.5741], ["O", "2i", 0.4556, 0.8806, 0.356]], "relaxed_in": "r²SCAN", "starting_structure": "a measured one from the Crystallography Open Database"}, "values": {"band_gap_eV": 7.12, "gap_type": "indirect", "valence_top_at": "zone-boundary point k = (0, 0.5, −0.5)", "conduction_bottom_at": "Γ", "least_direct_gap_eV": 7.19, "least_direct_gap_at": "Γ", "band_gap_with_spin_orbit_eV": 7.12}, "ground_state": {"method": "r²SCAN", "program": "dft", "energy_above_hull_meV_per_atom": 31, "band_gap_eV": 5.96, "magnetic_order": "none"}, "notes_on_the_results": {"notes": ["Spin–orbit coupling doesn't change the gap in r²SCAN on this structure, and so is taken not to change HSE06's.", "The remaining notes are on the crystal's structure and ground state.", "The crystal lies 31 meV per atom above another structure of this formula, a measured one (COD 8000213) in space group P2_1/c."], "on_the_method": {"known_error": "In our tests on 19 crystals other than halides to which it gave over 6 eV, HSE06 missed the measured gap, mostly an edge of absorption, by 0.65 eV on average, and was usually too narrow."}}, "run_times": {"this_property": ["HSE06 single point with band energies (32 atoms, 18 k-points, bands at 6 k-points): 19 s on 16 vCPUs (AMD EPYC).", "r²SCAN+SOC single point with band energies (32 atoms, 24 k-points, with a search for the band edges over many further k-points): 23 s on 16 vCPUs (AMD EPYC).", "Together these used 11 vCPU-minutes.", "Of these, the runs added for a study of the band edges with spin–orbit coupling (methods run: r²SCAN+SOC) used 6.1 vCPU-minutes.", "A calculation may also rest on runs that weren't added for it."]}}